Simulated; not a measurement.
{"formula": "WMo3Te4Se4", "space_group": "P3m1", "property": "electric field gradients and quadrupole couplings", "method": {"name": "r²SCAN+rVV10", "program": "dft", "known_error": "In our tests on 74 crystals, 83 quadrupole couplings of various elements lay typically 10% from the measured ones, and within 25% four times in five, though small ones can be far off."}, "notes": ["The gradients are for atoms at rest. Vzz is the tensor's principal value of largest size. A coupling is the size of eQVzz/h, for the isotope's tabulated quadrupole moment Q (Stone, IAEA, INDC(NDS)-0833, 2021). A site's number counts its element's sites in the structure's order.", "Spin–orbit coupling is left out, which can move the gradients at and beside W and Te. In our tests it moved some heavy elements' by next to nothing, and Bi's in Bi₂Se₃ by over half.", "We haven't compared a gradient at W with measurement, so the known error doesn't cover it.", "The remaining notes are on the crystal's structure and ground state.", "The ground state's two gaps alone don't show whether spin–orbit coupling has inverted the bands.", "With spin–orbit coupling a gap in r²SCAN+rVV10 is usually too narrow, unless the bands are inverted, so it needn't be nearer the real one than the gap without."], "caution": "The crystal's structure or ground state is in some doubt; see the notes after the results.", "structure": {"cell": {"a": 3.419, "c": 27.316}, "sites": [["W", "1a", 0, 0, 0], ["Mo", "1a", 0, 0, 0.4857], ["Mo", "1b", "1/3", "2/3", 0.2497], ["Mo", "1b", "1/3", "2/3", 0.7354], ["Te", "1a", 0, 0, 0.668], ["Te", "1a", 0, 0, 0.8029], ["Te", "1b", "1/3", "2/3", 0.0676], ["Te", "1b", "1/3", "2/3", 0.9323], ["Se", "1a", 0, 0, 0.1904], ["Se", "1a", 0, 0, 0.3091], ["Se", "1b", "1/3", "2/3", 0.4263], ["Se", "1b", "1/3", "2/3", 0.5451]], "relaxed_in": "r²SCAN+rVV10", "starting_structure": "a calculated one from the Alexandria database"}, "values": {"sites": {"W": {"Vzz_1e21_V_per_m2": -14.5, "asymmetry": 0.0}, "Mo1": {"Vzz_1e21_V_per_m2": -8.62, "asymmetry": 0.0, "Vzz_axis": "along c", "isotope": "95Mo", "quadrupole_coupling_size_MHz": 4.58, "highest_NQR_line_MHz": 1.38}, "Mo2": {"Vzz_1e21_V_per_m2": -8.62, "asymmetry": 0.0, "Vzz_axis": "along c", "isotope": "95Mo", "quadrupole_coupling_size_MHz": 4.59, "highest_NQR_line_MHz": 1.38}, "Mo3": {"Vzz_1e21_V_per_m2": -4.58, "asymmetry": 0.0, "Vzz_axis": "along c", "isotope": "95Mo", "quadrupole_coupling_size_MHz": 2.44, "highest_NQR_line_MHz": 0.732}, "Te1": {"Vzz_1e21_V_per_m2": -19.5, "asymmetry": 0.0}, "Te2": {"Vzz_1e21_V_per_m2": -19.3, "asymmetry": 0.0}, "Te3": {"Vzz_1e21_V_per_m2": -15.2, "asymmetry": 0.0}, "Te4": {"Vzz_1e21_V_per_m2": -15.0, "asymmetry": 0.0}, "Se1": {"Vzz_1e21_V_per_m2": -11.1, "asymmetry": 0.0}, "Se2": {"Vzz_1e21_V_per_m2": -11.3, "asymmetry": 0.0}, "Se3": {"Vzz_1e21_V_per_m2": -11.3, "asymmetry": 0.0}, "Se4": {"Vzz_1e21_V_per_m2": -11.0, "asymmetry": 0.0}}}, "ground_state": {"method": "r²SCAN+rVV10", "program": "dft", "energy_above_hull_meV_per_atom": 52, "magnetic_order": "none"}, "notes_on_the_results": {"notes": ["By Löwdin's projections, Mo1's d orbitals hold 5.19 electrons, and dxy + dx²−y² − (dxz + dyz)/2 − dz² is −0.03, with z along the axis of Vzz; Mo2's d orbitals hold 5.19 electrons, and dxy + dx²−y² − (dxz + dyz)/2 − dz² is −0.03, with z along the axis of Vzz; Mo3's d orbitals hold 5.50 electrons, and dxy + dx²−y² − (dxz + dyz)/2 − dz² is +0.05, with z along the axis of Vzz. These counts move charge from anions to cations, so they compare only between sites with like neighbours, and to about 0.03 electron. A positive imbalance makes Vzz more positive, but uneven p orbitals, which aren't counted, often outweigh it.", "The remaining notes are on the crystal's structure and ground state.", "In r²SCAN+rVV10, a gap as narrow as this crystal's is often half the real one, or less."]}, "run_times": {"this_property": ["r²SCAN+rVV10 single point with electric field gradients (12 atoms, 144 k-points): 38 s on 4 vCPUs (AMD EPYC).", "r²SCAN+rVV10 single point (12 atoms, 144 k-points): 49 s on 4 vCPUs (AMD EPYC).", "Together these used 5.8 vCPU-minutes."]}}